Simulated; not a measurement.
{"formula": "NaCe3GeS7", "space_group": "P6_3", "property": "lattice thermal conductivity", "of": {"temperature_K": 300}, "method": {"name": "the phonons' Boltzmann equation with three-phonon, four-phonon and isotope scattering but none by spins, and wave-like tunnelling between branches, on forces from r²SCAN", "program": "The DFT code, phono3py 4.13 and FourPhonon 1.3, with our own scripts for the force constants", "known_error": "In our test of r²SCAN near 300 K on 44 crystals that are bonded in three dimensions, it lay typically 13% above single crystals' measured values and 50% above polycrystals', and one in ten was off by a factor of 2. None of those was a metal or a magnet, or held hydrogen."}, "notes": ["The crystal is taken as perfectly ordered, and any mixing of its elements on one kind of site, as in a solid solution, would usually lower the conductivity, and greatly if their masses differ widely.", "The conductivity is a mean over directions, for the perfect lattice as it is at 0 K, whether or not that survives to this temperature.", "The force constants were fitted to the forces in 58 randomly displaced supercells, with Born charges found by perturbation theory with PBEsol+U, on the crystal as relaxed in that, with a U of 4 eV on Ce.", "The forces are those of the ferromagnetic state that was calculated, at 0 K. Heat that the spins carry is left out, and so is their scattering of phonons. That scattering would lower the lattice's part, above all where the spins are disordered. In our test at 300 K, MnF₂, MnO and MnTe, and NiO and Fe₂O₃ with a U, came out at 0.7 to 1.4 times their measured conductivities, but Cr₂O₃ at 3.4 times.", "The strongest bonds set the cubic forces' share, which says little of a loosely held atom.", "The carriers' medians are weighted by the heat that each mode carries, and that of the free path needn't be the product of the other two. These medians follow whichever modes still carry the heat, so more scattering can raise them.", "Branches are counted from the lowest at each wavevector.", "The phonons' mesh has 275 wavevectors, and a listed mode's share of the heat is that of all its equivalent wavevectors together. The modes nearest Γ also stand for the longer waves that the mesh misses, so their shares, and those of the lowest frequencies, depend on the mesh.", "Tunnelling between branches is in the conductivity, and is left out of the shares of the heat and of the medians.", "An element's sites are numbered in the order in which the structure lists them.", "The heat capacity and the diffusivity too are the vibrations' alone.", "Wavevectors q are in the reciprocal axes of the conventional cell.", "The remaining notes are on the crystal's structure and ground state.", "r²SCAN leaves the 4f electron of trivalent Ce at the Fermi level, which can make an insulator a metal. A partly filled 4f shell has several states in r²SCAN, and a calculation can end in one that is up to 0.1 eV per atom above the lowest.", "r²SCAN can choose the wrong magnetic order, or give one to a crystal that really has none."], "caution": "Some of these results are doubtful; see the notes after them.", "structure": {"cell": {"a": 10.347, "c": 5.877}, "sites": [["Na", "2a", 0, 0, 0], ["Ce", "6c", 0.1278, 0.3603, 0.2699], ["Ge", "2b", "1/3", "2/3", 0.8541], ["S", "2b", "1/3", "2/3", 0.4815], ["S", "6c", 0.0907, 0.2562, 0.748], ["S", "6c", 0.1081, 0.587, 0.0053]], "relaxed_in": "r²SCAN", "starting_structure": "a calculated one from the Materials Project"}, "values": {"conductivity_W_per_m_K": 1.9, "conductivity_by_axis_W_per_m_K": {"a": 1.7, "b": 1.7, "c": 2.4}, "isotopically_pure_conductivity_W_per_m_K": 2.0, "conductivity_in_100_nm_grains_W_per_m_K": 1.3, "conductivity_by_axis_within_one_100_nm_grain_W_per_m_K": {"a": 1.1, "b": 1.1, "c": 1.7}, "frequency_below_which_heat_is_carried_in_100_nm_grains_cm-1": {"50%": 44, "90%": 125}, "percent_of_heat_by_the_lowest_three_branches_in_100_nm_grains": 69, "lattice_thermal_diffusivity_mm2_per_s": 1.2, "isochoric_heat_capacity_MJ_per_m3_K": 1.68, "heat_carriers": {"median_free_path_nm": 42, "median_speed_km_per_s": 2.6, "median_lifetime_ps": 13, "percent_of_heat_capacity_that_carries_half_the_heat": 0.39}, "frequency_below_which_heat_is_carried_cm-1": {"50%": 37, "90%": 89}, "percent_of_heat_by_frequency_cm-1": {"0 to 40": 54, "40 to 60": 25, "60 to 80": 9, "80 to 100": 3, "100 to 120": 2, "120 to 140": 1, "140 to 160": 1, "over 160": 4}, "percent_of_heat_by_branch": {"1": 26, "2": 27, "3": 26, "4": 4, "5": 2, "6": 1, "7 to 72": 14}, "modes_that_carry_the_most_heat": [{"branch": 3, "at": "q = (1/5, 0, 0)", "equivalent_wavevectors": 6, "frequency_cm-1": 35, "speed_km_per_s": 4.4, "lifetime_ps": 26, "percent_of_heat": 9.5}, {"branch": 3, "at": "q = (1/5, 0, 1/11)", "equivalent_wavevectors": 12, "frequency_cm-1": 44, "speed_km_per_s": 4.5, "lifetime_ps": 13, "percent_of_heat": 8.1}, {"branch": 2, "at": "q = (1/5, 0, 1/11)", "equivalent_wavevectors": 12, "frequency_cm-1": 25, "speed_km_per_s": 2.6, "lifetime_ps": 27, "percent_of_heat": 5.8}, {"branch": 3, "at": "q = (0, 0, 1/11)", "equivalent_wavevectors": 2, "frequency_cm-1": 24, "speed_km_per_s": 4.6, "lifetime_ps": 58, "percent_of_heat": 5.3}, {"branch": 1, "at": "q = (1/5, 0, 1/11)", "equivalent_wavevectors": 12, "frequency_cm-1": 22, "speed_km_per_s": 2.5, "lifetime_ps": 28, "percent_of_heat": 5.2}, {"branch": 1, "at": "q = (1/5, 0, 0)", "equivalent_wavevectors": 6, "frequency_cm-1": 20, "speed_km_per_s": 2.6, "lifetime_ps": 36, "percent_of_heat": 4.6}, {"branch": 2, "at": "q = (1/5, 0, 0)", "equivalent_wavevectors": 6, "frequency_cm-1": 22, "speed_km_per_s": 2.9, "lifetime_ps": 28, "percent_of_heat": 4.5}, {"branch": 2, "at": "q = (1/5, 0, 2/11)", "equivalent_wavevectors": 12, "frequency_cm-1": 35, "speed_km_per_s": 2.6, "lifetime_ps": 15, "percent_of_heat": 2.4}], "heat_capacity_weighted_anharmonic_linewidth_percent_of_frequency": 1.9, "cubic_forces_at_classical_thermal_displacements_percent_of_harmonic": 18, "four_phonon_percent_of_heat_carrying_phonons_scattering": 4, "tunnelling_percent_of_conductivity": 11}, "ground_state": {"method": "r²SCAN", "program": "dft", "energy_above_hull_meV_per_atom": 2, "magnetic_order": "ferromagnetic", "kind_of_order_is_decided_in_this_method": false}, "notes_on_the_results": {"notes": ["The conductivity would be 4% higher without four-phonon scattering, and unchanged in the relaxation-time approximation.", "Our own correction for the longest sound waves, which phono3py's mesh samples poorly, gives 16% of the conductivity.", "The grains' walls are taken to scatter every phonon. The conductivity in grains includes 0.22 W/(m K) of tunnelling, which was calculated again with the walls' scattering added to the modes' widths. The values by axis within one grain include tunnelling.", "Tunnelling isn't calculated again for the mean values without four-phonon scattering and with one isotope of each element, but is held at 0.21 W/(m K).", "By the fitted force constants, the lowest optical mode at Γ is 52 cm⁻¹, moving the atoms mostly perpendicular to c, with 84% of its kinetic energy on Ce and 16% on S (11% on S2); and the lowest mode of the waves that double the cell, at M, is 44 cm⁻¹, moving the atoms mostly perpendicular to c, with 68% of its kinetic energy on Ce and 23% on S (13% on S2). A mode can be low because its atoms are heavy, so these shares needn't show which atom is held most loosely.", "The fitted force constants give no imaginary phonon.", "Its stability wasn't tested further by a spectrum from frozen waves.", "The remaining notes are on the crystal's structure and ground state.", "The magnetic order is undecided, since the lowest states are too close to rank with confidence.", "Beside the open 4f shell of trivalent Ce, the gap in r²SCAN usually opens at the 4f levels, and one of this size was typically a third of HSE06's in our tests."]}, "run_times": {"this_property": ["Drawing of randomly displaced supercells: 2 s on 4 vCPUs (AMD EPYC).", "r²SCAN single point, 62 runs (spin-polarised): from 1.7 min (72 atoms, 3 k-points) to 20 min (120 atoms, 12 k-points) on 16 vCPUs, summing to 5.8 h.", "PBEsol+U single point, with its SCF unconverged (24 atoms, 36 k-points, spin-polarised): 24 min on 4 vCPUs (AMD EPYC).", "PBEsol+U single point, 2 runs (24 atoms, spin-polarised): 2.2 min (112 k-points) and 8.2 min (36 k-points) on 16 vCPUs.", "PBEsol+U single point, 3 runs (24 atoms, spin-polarised): from 50 s (16 k-points, light settings) to 1.9 min (36 k-points) on 4 vCPUs (Intel Xeon), summing to 3.6 min.", "PBEsol+U search for the lowest filling of the orbitals, 2 runs (24 atoms, 12 k-points, spin-polarised, light settings): 76 s to 14 min each on 4 vCPUs.", "PBEsol+U relaxation (24 atoms, 36 k-points, spin-polarised, 8 steps): 8.8 min on 16 vCPUs (Intel Xeon).", "PBEsol+U single point with band energies, 2 runs (24 atoms, 112 k-points, spin-polarised): 84 s (bands at 36 k-points) and 91 s (bands at 18 k-points) on 16 vCPUs (AMD EPYC).", "PBEsol+U DFPT permittivity and Born charges with their ground state (24 atoms, 45 k-points, 288-point k-mesh for the field's response in a reduced basis, spin-polarised): 8.7 min on 32 vCPUs (Intel Xeon).", "phono3py and FourPhonon, phonon Boltzmann transport with three-phonon scattering and randomly sampled four-phonon processes, after a fit of force constants to given forces (24 atoms, 275 three-phonon q-points): 4.3 min on 16 vCPUs (AMD EPYC).", "Together these used 108 vCPU-hours."]}}